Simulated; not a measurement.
{"formula": "Ni2PtS4", "space_group": "Imma", "property": "relaxed structure and formation energy", "method": {"name": "r²SCAN", "program": "dft", "known_error": "On magnetic metals in our tests, it missed measured formation enthalpies by 0.08 eV per atom and volumes by 2% on average. Its competing phases and elements may have used any of our builds. Put on one zero, their energies agreed within 0.13 meV per atom in nine of ten, but about one magnetic run in fifty ended in another state."}, "notes": ["A learned potential took the relaxation's first steps, and DFT finished it. No distortion of lower symmetry was looked for, except any that an order of spins or orbitals brings, so the crystal may be unstable against one.", "The values with spin–orbit coupling rest on a further run, with no atom moved and the spins started along c. All the others leave it out.", "The hull is built from a list of measured and predicted phases of these elements, in the same method. Most of those were relaxed by a learned potential and then loosely by DFT, which in a few left the potential's cell as it was.", "In our tests the cohesive energies of 22 transition metals missed by 0.4 eV per atom on average, and a compound carries its elements' errors in proportion.", "The states at the Fermi level are averaged over about 0.1 eV.", "A label such as Ni1 counts that element's sites, in the structure's order.", "The formation energy is relative to ferromagnetic fcc Ni, fcc Pt and orthorhombic S₈.", "Our list of phases has no other structure of this formula, so none was compared.", "Without a U, r²SCAN can turn an insulating sulfide or selenide with moments into a metal, as r²SCAN did GaV₄S₈ in our tests, though most such metals had no gap in HSE06 either.", "r²SCAN can give a metal moments that are too large, or that the real one lacks, and can choose the wrong order."], "structure": {"cell": {"a": 6.76, "b": 6.909, "c": 9.694}, "sites": [["Ni", "4c", 0.25, 0.25, 0.25], ["Ni", "4e", 0, 0.25, 0.6295], ["Pt", "4a", 0, 0, 0], ["S", "8h", 0, 0.0185, 0.2464], ["S", "8i", 0.2419, 0.25, 0.009]], "relaxed_in": "r²SCAN", "before_relaxation": {"source": "a calculated one from the Alexandria database", "space_group": "Imma", "cell": {"a": 6.795, "b": 6.911, "c": 9.672}, "sites": [["Ni", "4c", 0.25, 0.25, 0.25], ["Ni", "4e", 0, 0.25, 0.6276], ["Pt", "4a", 0, 0, 0], ["S", "8h", 0, 0.0194, 0.2485], ["S", "8i", 0.2428, 0.25, 0.0122]]}}, "values": {"formation_energy_eV_per_atom": -0.474, "energy_above_hull_meV_per_atom": 17, "cohesive_energy_eV_per_atom": 4.3, "band_gap_eV": 0.0, "states_at_fermi_level_per_eV_per_atom": 0.34, "unenhanced_sommerfeld_coefficient_mJ_per_K2_per_mol_of_atoms": 0.8, "density_g_per_cm3": 6.47, "volume_Å3_per_atom": 16.17, "magnetic_order": "ferrimagnetic", "kind_of_order_is_decided_in_this_method": true, "net_moment_μB_per_formula_unit": 0.0, "formation_energy_with_spin_orbit_eV_per_atom": -0.474, "band_gap_with_spin_orbit_eV": 0.0, "states_at_fermi_level_with_spin_orbit_per_eV_per_atom": 0.35, "dimensions_of_bonding": 3, "is_polar": false, "nearest_neighbours_Å": {"Ni–S": 2.2, "Pt–S": 2.38}, "neighbours": {"Ni1": "6 S (4 at 2.33 and 2 at 2.34 Å) [NiS₆ octahedron, angles 87 to 93°]", "Ni2": "4 S (2 at 2.20 and 2 at 2.21 Å) [NiS₄ tetrahedron, angles 105 to 114°]", "Pt": "6 S (4 at 2.38 and 2 at 2.39 Å) [PtS₆ octahedron, angles 86 to 94°]", "S1": "3 Ni (1 at 2.21 and 2 at 2.33 Å) and 1 Pt at 2.39 Å", "S2": "2 Ni at 2.20 and 2.34 Å and 2 Pt at 2.38 Å"}, "shortest_distances_of_other_pairs_Å": {"Ni–Ni": 3.38, "Ni–Pt": 3.42, "Pt–Pt": 3.45}, "lowest_mixture_of_other_formulas": [{"formula": "Ni3S4", "space_group": "Fd-3m", "share_of_atoms": 0.667, "formation_energy_eV_per_atom": -0.484, "structure_is_from": "the Materials Project"}, {"formula": "PtS", "space_group": "P4_2/mmc", "share_of_atoms": 0.191, "formation_energy_eV_per_atom": -0.546, "structure_is_from": "the Materials Project"}, {"formula": "PtS2", "space_group": "P-3m1", "share_of_atoms": 0.143, "formation_energy_eV_per_atom": -0.45, "structure_is_from": "the Materials Project"}], "energy_above_that_mixture_meV_per_atom": 17}, "notes_on_the_results": {"notes": ["Through its 6 S, Ni1 shares edges with 2 Ni and 4 Pt, and corners with 6 Ni (Ni–S–Ni 125 to 126°). Through its 4 S, Ni2 shares corners with 6 Ni (Ni–S–Ni 125 to 126°) and 6 Pt. Through its 6 S, Pt shares edges with 4 Ni and 2 Pt, and corners with 6 Ni."]}, "run_times": {"relaxation_and_ground_state": ["The learned potential PET-OMat, first guess at the structure, which DFT may not use (14 atoms): 10 s on 4 vCPUs (AMD EPYC).", "r²SCAN single point (14 atoms, 48 k-points, spin-polarised): 3.1 min on 4 vCPUs (AMD EPYC).", "r²SCAN relaxation (14 atoms, 192 k-points, spin-polarised, 6 steps): 20 s on 16 vCPUs (AMD EPYC).", "r²SCAN single point, 4 runs (14 atoms, 144 k-points, light settings): from 11 s to 34 s (spin-polarised) on 4 vCPUs (AMD EPYC), summing to 81 s.", "r²SCAN single point, 13 runs (spin-polarised): from 8 s (14 atoms, 192 k-points, light settings) to 87 s (28 atoms, 96 k-points, light settings) on 16 vCPUs (AMD EPYC), summing to 7.1 min.", "r²SCAN single point with band energies, 4 runs (14 atoms, 400 k-points, spin-polarised): from 20 s (bands at 32 k-points) to 36 s (bands at 176 k-points) on 16 vCPUs (AMD EPYC), summing to 1.7 min.", "r²SCAN single point with density of states (14 atoms, 75 k-points, 600-point k-mesh for the density of states, spin-polarised): 17 s on 16 vCPUs (AMD EPYC).", "r²SCAN+SOC single point with density of states (14 atoms, 75 k-points, 600-point k-mesh for the density of states): 54 s on 16 vCPUs (AMD EPYC).", "Together these used 3.0 vCPU-hours."]}}